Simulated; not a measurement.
{"formula": "WFeRh2", "space_group": "I4/mmm", "property": "plasma frequency and Fermi velocity", "method": {"name": "r²SCAN", "program": "The DFT code and BoltzTraP2 26.3.1", "known_error": "In our tests on 28 metals, its plasma frequencies missed the measured ones by 13% in the median and were mostly too high, most of all in the magnets Fe and FeSn, at 1.7 and 2.6 times the measured."}, "notes": ["BoltzTraP2 interpolated the bands from 301 irreducible k-points. The sums over the Fermi surface are at 300 K, without spin–orbit coupling. The plasma frequency is Drude's, unscreened. All electrons are taken to have one mean free path λ, which isn't calculated. Correlations that make electrons heavier are left out.", "These are the figures of the magnetic order that is given, and can change much with that order.", "The remaining notes are on the crystal's structure and ground state.", "r²SCAN puts the magnetic metals Cr, Fe and Co too low in energy beside many of their compounds, so one that has been made can seem unstable, most of all where that element is among its competing phases.", "r²SCAN can give a metal moments that are too large, or that the real one lacks, and can choose the wrong order."], "values": {"plasma_frequency_eV": 5.82, "rms_fermi_velocity_1e5_m_per_s": 5.55, "resistivity_times_mean_free_path_1e-16_ohm_m2": 8.75, "lowest_plasma_frequency_eV": 5.76, "highest_plasma_frequency_eV": 5.94, "resistivity_times_mean_free_path_along_best_axis_1e-16_ohm_m2": 8.66, "resistivity_times_mean_free_path_along_worst_axis_1e-16_ohm_m2": 8.79, "spin_polarisation_of_current_percent": -7}, "structure": {"cell": {"a": 3.849, "c": 7.444}, "sites": [["W", "2a", 0, 0, 0], ["Fe", "2b", 0, 0, 0.5], ["Rh", "4d", 0, 0.5, 0.25]], "relaxed_in": "r²SCAN", "starting_structure": "a calculated one from the Alexandria database"}, "ground_state": {"method": "r²SCAN", "program": "dft", "energy_above_hull_meV_per_atom": 55, "magnetic_order": "ferromagnetic"}, "notes_on_the_results": {"notes": ["The plasma frequency is 5.76 eV in the ab plane and 5.94 along c, with a root mean square of 5.82.", "The resistivity times λ is 8.79 × 10⁻¹⁶ Ω m² in the ab plane and 8.66 along c, with a harmonic mean of 8.75.", "The mean plasma frequency is 3.96 eV for the majority spin and 4.26 eV for the minority spin, which add in squares. In these sums the two spins have 0.21 and 0.37 states per eV and atom, with root-mean-square velocities of 6.29 and 5.09 × 10⁵ m/s. With one relaxation time, the current's spin polarisation is 7%, in favour of the minority spin."]}, "run_times": {"this_property": ["r²SCAN single point with band energies, 3 runs (4 atoms, 3,888 k-points, spin-polarised): from 10 s (bands at 163 k-points) to 12 s (bands at 320 k-points) on 16 vCPUs (AMD EPYC), summing to 34 s.", "BoltzTraP2, band interpolation and Boltzmann transport, 2 runs (4 atoms, 11 bands): 19 s (163 irreducible k-points) and 21 s (301 irreducible k-points) on 4 vCPUs (Intel Xeon).", "Together these used 12 vCPU-minutes."]}}